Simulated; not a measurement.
{"formula": "Cu17Mg7O24", "space_group": "Pmm2", "property": "magnetic ground state among collinear orders", "method": {"name": "r²SCAN+U (U = 3 eV on Cu)", "program": "dft", "known_error": "It can choose the wrong order, or give one to a crystal that really has none, and on three antiferromagnets of divalent Cu in our tests, r²SCAN with a U made the strongest coupling 1.3 to 1.9 times the measured one. Its competing phases and elements may have used any of our builds. Put on one zero, their energies agreed within 0.13 meV per atom in nine of ten, but about one magnetic run in fifty ended in another state."}, "notes": ["The moments are spins alone, and a site's is that within a sphere whose radius is about 0.4 of its atom's shortest bond.", "A label such as Cu1 counts that element's sites, in the structure's order.", "In our tests on ten oxides and oxychlorides of divalent Cu, the gap in r²SCAN with a U missed measured ones by 0.4 eV on average, and was from 1.0 too narrow to 0.4 too wide."], "caution": "Some of these results are doubtful; see the notes after them.", "values": {"magnetic_order": "ferrimagnetic", "kind_of_order_is_decided_in_this_method": true, "net_moment_μB_per_formula_unit": 1.0, "magnetisation_T": 0.024, "site_moments_μB": {"Cu1": 0.71, "Cu2": -0.64, "Cu3": -0.63, "Cu4": 0.63, "Cu5": 0.64, "Cu6": [0.64, -0.64], "Cu7": [0.63, -0.63], "O1": -0.13, "O2": -0.14, "O3": 0.15, "O4": 0.14, "O5": [0.2, -0.07], "O6": [0.13, -0.13], "O7": -0.04, "O8": -0.03, "O9": 0.06, "O10": 0.06, "O11": [0.06, -0.06], "O12": [0.06, -0.06]}, "list_of_orders": [{"order": "the ground state's order (spins opposed in half of the Cu4–Cu7 pairs at 2.81 Å, half of the Cu3–Cu6 pairs at 2.81 Å, none of the Cu5–Cu5 pairs at 3.10 Å, none of the Cu6–Cu6 pairs at 3.11 Å, all at 3.94 Å, all of the Cu7–Cu7 pairs at 3.99 Å and all of the Cu2–Cu4 pairs at 3.99 Å)", "energy_meV_per_magnetic_atom": -73}, {"order": "spins opposed in half of the Cu4–Cu7 pairs at 2.81 Å, half of the Cu3–Cu6 pairs at 2.81 Å, none of the Cu5–Cu5 pairs at 3.10 Å, all of the Cu6–Cu6 pairs at 3.11 Å, all at 3.94 Å, all of the Cu7–Cu7 pairs at 3.99 Å and all of the Cu2–Cu4 pairs at 3.99 Å", "energy_meV_per_magnetic_atom": -69}, {"order": "spins opposed in half of the Cu4–Cu7 pairs at 2.81 Å, half of the Cu3–Cu6 pairs at 2.81 Å, all of the Cu5–Cu5 pairs at 3.10 Å, none of the Cu6–Cu6 pairs at 3.11 Å, all at 3.94 Å, all of the Cu7–Cu7 pairs at 3.99 Å and all of the Cu2–Cu4 pairs at 3.99 Å", "energy_meV_per_magnetic_atom": -61}, {"order": "parallel spins", "energy_meV_per_magnetic_atom": 0}]}, "structure": {"cell": {"a": 7.983, "b": 9.368, "c": 6.37}, "sites": [["Cu", "1a", 0, 0, 0], ["Cu", "2g", 0, 0.3369, 0.0987], ["Cu", "2g", 0, 0.3368, 0.5932], ["Cu", "2h", 0.5, 0.3361, 0.0983], ["Cu", "2h", 0.5, 0.3364, 0.6009], ["Cu", "4i", 0.248, 0.1642, 0.7726], ["Cu", "4i", 0.2498, 0.1642, 0.2739], ["Mg", "1a", 0, 0, 0.499], ["Mg", "1c", 0.5, 0, 0.5007], ["Mg", "1c", 0.5, 0, 1.0007], ["Mg", "2f", 0.2497, 0.5, 0.8707], ["Mg", "2f", 0.2507, 0.5, 0.3702], ["O", "1b", 0, 0.5, 0.4115], ["O", "1b", 0, 0.5, 0.9143], ["O", "1d", 0.5, 0.5, 0.4162], ["O", "1d", 0.5, 0.5, 0.9153], ["O", "2e", 0.2423, 0, 0.9571], ["O", "2e", 0.2504, 0, 0.4564], ["O", "2g", 0, 0.1566, 0.7377], ["O", "2g", 0, 0.1593, 0.2554], ["O", "2h", 0.5, 0.1529, 0.2434], ["O", "2h", 0.5, 0.1525, 0.7487], ["O", "4i", 0.2509, 0.3462, 0.6259], ["O", "4i", 0.2504, 0.3459, 0.1255]], "relaxed_in": "r²SCAN+U (U = 3 eV on Cu)", "starting_structure": "a calculated one from the Materials Project"}, "ground_state": {"method": "r²SCAN+U", "program": "dft", "energy_above_hull_meV_per_atom": 27}, "notes_on_the_results": {"notes": ["By their coarse meshes of k-points, the list's energies can be several meV off.", "Spins are opposed in half of the Cu4–Cu7 pairs at 2.80 Å and in half of the Cu2–Cu7 pairs at 2.80 Å. The pairs that O bridges at over 140° are Cu–O–Cu at 3.96 to 4.08 Å (160 to 173°), all opposed; and Cu–O–Cu at 4.39 Å (165°) and 4.43 Å (164 to 165°), all parallel.", "This is the lowest state found from 67 collinear starts. The list's distances and energies, per Cu, are from rougher runs with fewer k-points, on the structure relaxed from parallel spins. With the two compared states relaxed and with the full k-points, this state lies 79 meV per Cu below parallel spins. The list leaves out further states, from −60 up.", "The electrons with a U may settle in several states, and this is the lowest that a search found in this cell."]}}